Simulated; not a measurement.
{"formula": "Ca3Sn2O7", "space_group": "Cmc2_1", "property": "large polarons", "method": {"name": "r²SCAN, by Fröhlich's model and Feynman's solution of it, from the band masses, the Born charges and the vibrations at Γ", "program": "dft", "known_error": "In our tests on six simple semiconductors and halides, the electrons' coupling lay within 20% of the value that follows from measurements in five (listed by Devreese, arXiv:cond-mat/0004497) and was half of it in CuCl (whose measured phonon we took from memory), and holes, edges of d or f bands and compounds of Pb, Bi or Po weren't tested."}, "notes": ["Spin–orbit coupling is left out. Where an edge is made of the levels of Sn, other than s levels, it can change that carrier's mass severalfold, and the other values change with the mass.", "Masses are in electron masses, at the polar phonons' energy from each band edge, and α is the Fröhlich coupling. The model leaves out short-range forces, which can trap a carrier whatever its α.", "Here k is in the reciprocal vectors of the cell that is given.", "The remaining notes are on the crystal's structure and ground state.", "The gap in r²SCAN is typically 20 to 30% too narrow, by our tests."], "caution": "The crystal's structure or ground state is in some doubt; see the notes after the results.", "structure": {"cell": {"a": 19.661, "b": 5.561, "c": 5.72}, "sites": [["Ca", "4a", 0, 0.2362, 0], ["Ca", "8b", 0.1916, 0.2416, 0.1119], ["Sn", "8b", 0.1003, 0.2512, 0.555], ["O", "4a", 0, 0.3542, 0.5934], ["O", "8b", 0.0783, 0.0521, 0.255], ["O", "8b", 0.1212, 0.4483, 0.8524], ["O", "8b", 0.2003, 0.16, 0.5185]], "relaxed_in": "r²SCAN", "starting_structure": "a calculated one from the Materials Project"}, "values": {"electron_frohlich_coupling": 1.91, "electron_polaron_binding_meV": 128, "electron_polaron_mass_m_e": 0.65, "hole_frohlich_coupling": null, "hole_polaron_binding_meV": null, "hole_polaron_mass_m_e": null, "mean_longitudinal_polar_phonon_meV": 65}, "ground_state": {"method": "r²SCAN", "program": "dft", "energy_above_hull_meV_per_atom": 25, "magnetic_order": "none"}, "notes_on_the_results": {"notes": ["ε∞ is 3.74 and ε₀ is 13.5, and 1/ε∞ − 1/ε₀, as a mean over directions, is 0.193. The longitudinal polar modes that screen most lie between 38 and 88 meV.", "Electrons, at Γ: the conductivity mass is 0.45, and α uses ⟨√m⟩² = 0.45. Summed over the polar modes, α is 1.91, and with a mean phonon of 65 meV the length √(ħ/2mω) is 11.4 Å. The polaron is bound by 128 meV, and its mass is 0.65.", "Holes, at a point near k = (0.07, 0.41, 0.43): the conductivity mass is 9.2, and α uses ⟨√m⟩² = 12, over 2 bands. Summed over the polar modes, α is 9.91, and with a mean phonon of 65 meV the length √(ħ/2mω) is 2.2 Å. The polaron is bound by 867 meV, and its mass is 870. The bands' mixing, which is left out, would make the polaron heavier. By direction and band, the masses run from about 6.7 to 24 or more, so one mass stands for them only roughly. The polaron's binding and mass are unsure, since so strongly coupled a carrier may well trap itself and hop, which a large polaron's model doesn't describe. None of these numbers for the holes counts as a value, since in r²SCAN another valley at a point near k = (0, 0, 0.2), or a flat stretch of the band, lies within 0.05 eV of their edge, and the model leaves that out.", "The remaining notes are on the crystal's structure and ground state.", "Learned potentials relaxed some other structures of this formula and put them higher, and DFT didn't calculate them, so one may still be lower."]}, "run_times": {"this_property": ["r²SCAN DFPT Γ-point phonons, permittivity and Born charges with their ground state (24 atoms, 36 k-points, further k-points of its own for the field's response): 83 s on 16 vCPUs (AMD EPYC).", "r²SCAN single point with band energies, 3 runs (24 atoms, 36 k-points): from 21 s (bands at 29 k-points) to 59 s (bands at 393 k-points) on 16 vCPUs (AMD EPYC), summing to 1.7 min.", "r²SCAN single point with band energies, 3 runs (24 atoms, 36 k-points): from 20 s (bands at 1 k-point) to 28 s (bands at 12 k-points) on 4 vCPUs (AMD EPYC), summing to 75 s.", "Together these used 54 vCPU-minutes."]}}